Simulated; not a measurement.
{"property": "binding of a point defect to a dislocation", "host": "Si", "host_structure": "diamond-cubic", "dislocation": "90° Shockley partial", "burgers_vector": "1/6⟨112⟩, 2.22 Å long", "line": "⟨110⟩", "glide_plane": "{111}", "form": "glide set, with the double-period reconstruction", "defect": "interstitial Cr", "series": ["Interstitials at the 90° Shockley partial (double period) in Si, by defect", "Interstitial Cr at the dislocations of Si, by dislocation", "Interstitial Cr at the 90° Shockley partial (double period) in diamond-cubic elements, by host"], "definition": "The defect's energy in the perfect crystal less that at its best place found at the core, each over the same cell without it, so that a positive value means attraction. The defect is defined by the atoms added and removed, and may take any shape. The main value has the Fermi level at the middle of each method's own gap, and on each side the charge that HSE06 makes stable there, among those found. The cores' own bands keep their filling.", "cell": "A periodic cell of 576 atoms, 15.4 Å long along the line, has two straight dislocations of opposite sign, joined by a ribbon of intrinsic stacking fault. Each lies 19 Å from the nearest other, and the cell was strained to cancel its mean stress, except along the line. One dislocation takes the defect.", "method": "Plane-wave PAW DFT in our DFT code, at 0 K, with no vibrations or spin–orbit coupling. Every run has a cutoff of 330 eV (the middle of its fade, and below the program's default for many elements) and Gaussian smearing of 0.01 eV. r²SCAN relaxed the structures, at its own lattice. The values in HSE06 and a dielectric-dependent r²SCAN hybrid (8.5% exact exchange, which is 1/ε∞ in r²SCAN) are single points on those. Each supercell's energy follows our DFT code's search for lower electronic states, magnetic ones included. The reference is a perfect supercell of 576 atoms with the same length along the line. Forces are under 0.02 eV/Å, at the k-point (¼, ¼, ¼). Charged cells have Kumagai and Oba's correction, with r²SCAN's static permittivity (a mean of 11.7), and the two cells are aligned by the potential at the atoms farthest from the cores. A charge counts only where our own test finds its carriers bound to the defect, and not spread through the cell or along a core. A carrier that only a hybrid's own relaxation would trap is missed.", "search": "At the core the learned potential PET-OMat made 96 relaxations, from unlike hollows and other places and from random leaps. At each charge of the main search another learned potential relaxed 76 starts. In 72 more in all, the interstitial had changed places with a near atom. DFT relaxed 11 structures: the lowest of those, and at other charges its own lowest. The perfect crystal was searched likewise, with 3 in DFT.", "known_errors": "This kind of calculation missed its small check against measurements. In Si, r²SCAN binds neutral O 44% and neutral B 90% more strongly than measured, and neutral Au 53% more weakly, though measurements average over sites. A weaker check of sites, mostly against images of nitride alloys, passed with 9 of 10: in eight cases in GaN, AlN and diamond (four from one experiment) r²SCAN puts the solute on the observed side of the core, as its size alone would, and in GaN it picks the dislocation that gathers more Al, but not the one that gathers more Mg. Binding energies in other hosts, and the charge levels, are unchecked. In 15 repeats, a cell with 1.8 times the atoms changed r²SCAN's binding by 0.025 eV (3%) on average, and by up to 0.08 eV (20%) for a charged dopant in GaAs. In 5, a longer line changed it by 0.016 eV (1%) on average. In 29 random cases, two searches from different seeds, one twice as wide and neither with exchanges of atoms, gave main values within 0.05 eV in 25. For a vacancy and an interstitial in SiC they differed by 0.6 and 0.7 eV (19 and 66%). In 6 cases the energy at some charge differed by over 0.1 eV, so the other charges and the levels are less sure. On 67 bindings in 14 semiconductors, r²SCAN in VASP differed by 0.024 eV (2%) on average, and at most by 0.18 eV (43%), for Cu in InP. That leaves out five in which VASP ended in another spin state, and those in which it gave no value. In 58 tests of r²SCAN, PBEsol and RPBE on small cells, these settings gave forces within 0.5% of those at 600 eV with the default cores.", "charge": {"at_the_core": 1, "in_the_perfect_crystal": 1}, "binding_energy_eV": {"r²SCAN": 0.4, "HSE06": 0.5, "dielectric-dependent r²SCAN hybrid": 0.45}, "agreement": "All find attraction. They span 0.10 eV, or 22% of their mean size.", "by_charge": {"+1": {"r²SCAN at the core": "10 Si at 2.55–3.13 Å, 5.0 μB", "r²SCAN in the perfect crystal": "10 Si at 2.47–2.75 Å, 5.0 μB", "binding_eV": {"r²SCAN": 0.4, "HSE06": 0.5}}, "0": {"r²SCAN at the core": "10 Si at 2.56–3.14 Å, 6.0 μB, but not stable while the clean core is neutral, so the core itself may hold these carriers", "r²SCAN in the perfect crystal": "10 Si at 2.46–2.75 Å, 4.0 μB"}, "−1": {"r²SCAN at the core": "leaves electrons in a band", "r²SCAN in the perfect crystal": "leaves electrons in a band"}}, "charge_levels": {"about": "Transitions between the charges that count, in eV above the perfect crystal's valence edge, so with no shallow, hydrogen-like ones. HSE06 has only the charges that r²SCAN makes stable, or nearly so, in or near its gap, at the core or in the crystal. The core's are given only within the window in which the clean core stays neutral, as judged by the clean array's bands and by opening a bond to trap two carriers.", "r²SCAN": {"crystal's_gap": 0.77, "in_the_perfect_crystal": {"+1/0": 0.71}, "window": [0.07, 0.59], "at_the_core": "none found", "binding_eV_with_the_Fermi_level_at_the_window's_ends": [0.4, 0.4]}, "HSE06": {"crystal's_gap": 1.15, "in_the_perfect_crystal": "none found", "window": [0.09, 0.97], "at_the_core": "none found", "binding_eV_with_the_Fermi_level_at_the_window's_ends": [0.5, 0.5]}}, "by_place": {"about": "r²SCAN's binding at each unlike place that it relaxed, with the charge +1 there and in the perfect crystal.", "columns": ["x from the core's middle (Å)", "y", "the clean site's volume (% over the crystal's)", "nearest atoms", "binding (eV)"], "rows": [[-1.4, 1.0, 3.1, "10 Si at 2.55–3.13 Å", 0.4], [-1.5, -0.8, 0.2, "9 Si at 2.50–3.12 Å", 0.3], [1.4, 1.1, 3.4, "10 Si at 2.57–3.17 Å", 0.29], [1.1, 4.4, 4.8, "10 Si at 2.51–2.88 Å", 0.13]]}, "structures_in_r²SCAN": {"about": "Of the main states. Atoms are given in Å from the guest, with z along the line, and at the core y normal to {111}. The crystal's nearest neighbours are 2.36 Å apart. An interstitial's clean site is the six nearest atoms of the clean cell. A Löwdin charge depends on its basis, and suits only a comparison of the two places.", "clean_core": {"period_ang": 7.7, "in_7.70_ang_of_line": {"rings_of_3_4_5_or_7_atoms": {"5": 4, "7": 8}, "atoms_without_their_four_usual_neighbours": {}}, "shortest_and_longest_bonds_ang": {"Si–Si": [2.31, 2.46]}, "least_and_greatest_bond_angle_deg": [94, 134]}, "at_the_core": {"ang_from_the_core's_middle": 1.7, "side": "away from the extra half-plane (stretched)", "clean_site's_Voronoi_volume_percent_over_the_crystal's": 3.1, "electron's_potential_energy_at_the_clean_site_over_the_far_atoms'_eV": -0.17, "nearest_atoms": "10 Si at 2.55–3.13 Å", "host_atoms_that_moved_over_0.3_bonds": 0, "Lowdin_charge_e": 0.78, "moment_added_to_the_cell_muB": 5.0, "guest's_Hirshfeld_moment_muB": 3.84, "charge_correction_eV": 0.06, "atoms": ["Cr 0.00 0.00 0.00", "Si -2.50 -0.53 0.07", "Si 2.14 -0.51 -1.40", "Si 0.20 2.62 0.26", "Si 2.03 -1.51 0.86", "Si 0.70 -0.54 2.55", "Si -1.42 -1.46 -1.96", "Si -2.15 1.84 0.18", "Si 1.49 1.82 -1.63", "Si -1.54 -1.30 2.09", "Si 1.27 1.79 2.24", "Si 0.79 -1.49 -3.02", "Si 1.46 -3.74 0.35"]}, "in_the_perfect_crystal": {"nearest_atoms": "10 Si at 2.47–2.75 Å", "host_atoms_that_moved_over_0.3_bonds": 0, "Lowdin_charge_e": 0.72, "moment_added_to_the_cell_muB": 5.0, "guest's_Hirshfeld_moment_muB": 3.52, "charge_correction_eV": 0.07, "atoms": ["Cr 0.00 0.00 0.00", "Si -1.17 0.82 2.02", "Si -1.16 0.82 -2.02", "Si 0.00 -2.47 0.00", "Si 2.33 0.82 0.00", "Si -1.12 -1.59 1.94", "Si 1.12 1.59 1.94", "Si -2.24 1.59 0.00", "Si 2.24 -1.59 0.00", "Si -1.12 -1.59 -1.94", "Si 1.12 1.59 -1.94"]}}, "run_times": ["r²SCAN relaxation of the host alone in the dipole's cell, with a search for lower electronic states, in our DFT code (576 atoms): 339 s on 32 vCPUs (AMD EPYC).", "a search of a defect's sites and shapes, with the learned potential PET-OMat, 2 runs (576 atoms): 224 to 258 s each on 16 vCPUs (AMD EPYC).", "r²SCAN relaxation of the defect in the dipole's cell, with a search for lower electronic states, in our DFT code, 10 runs (577 atoms): 697 to 2,723 s each on 32 vCPUs (AMD EPYC).", "relaxations with a learned potential, and not DFT, 14 runs (577 atoms): 5 to 23 s each on one shared H100.", "r²SCAN relaxation of the defect in the dipole's cell, with a search for lower electronic states, in our DFT code (577 atoms): 52 s on one H100.", "HSE06 single point of the defect in the dipole's cell, with a search for lower electronic states, in our DFT code, 2 runs (577 atoms): 125 to 138 s each on one H100.", "HSE06 single point of the host alone in the dipole's cell, with a search for lower electronic states, in our DFT code (576 atoms): 44 s on one H200.", "r²SCAN relaxation of carriers that the clean core traps, in the dipole's cell, with a search for lower electronic states, in our DFT code, 2 runs (576 atoms): 328 to 339 s each on 32 vCPUs (AMD EPYC).", "dielectric-dependent r²SCAN hybrid single point of the defect in the dipole's cell, with a search for lower electronic states, in our DFT code (577 atoms): 139 s on one H100.", "dielectric-dependent r²SCAN hybrid single point of the host alone in the dipole's cell, with a search for lower electronic states, in our DFT code (576 atoms): 54 s on one H200.", "r²SCAN relaxation of the host alone in the perfect supercell, with a search for lower electronic states, in our DFT code (576 atoms): 321 s on 32 vCPUs (AMD EPYC).", "r²SCAN relaxation of the defect in the perfect supercell, with a search for lower electronic states, in our DFT code, 3 runs (577 atoms): 1,171 to 1,380 s each on 32 vCPUs (AMD EPYC).", "HSE06 single point of the defect in the perfect supercell, with a search for lower electronic states, in our DFT code (577 atoms): 104 s on one H200.", "HSE06 single point of the host alone in the perfect supercell, with a search for lower electronic states, in our DFT code (576 atoms): 47 s on one H100.", "HSE06 single point of the defect in the perfect supercell, with a search for lower electronic states, in our DFT code (577 atoms): 140 s on one H100.", "dielectric-dependent r²SCAN hybrid single point of the defect in the perfect supercell, with a search for lower electronic states, in our DFT code (577 atoms): 132 s on one H100.", "dielectric-dependent r²SCAN hybrid single point of the host alone in the perfect supercell, with a search for lower electronic states, in our DFT code (576 atoms): 56 s on one H200.", "HSE06 single point of the defect in the dipole's cell, with a search for lower electronic states, in our DFT code (577 atoms): 116 s on one H200."]}